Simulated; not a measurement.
{"material": "amorphous SiO₂/largely crystalline HfO₂ with an oxide layer of 75% Pr and 25% Zr", "family": "dipole layers between amorphous silica and largely crystalline hafnia", "design": {"dopant": "Zr", "codopant": "Pr", "share": 75}, "added_cations_1e14_per_cm2": {"Pr": 5.44, "Zr": 1.81}, "method": "Learned potentials made this structure. NEP89 quenched the two films, and PET-MAD relaxed them, and then, with every mass set to 25 u, melted the middle of the stack at 5000 K, held it at 3200 K for 4.5 ps, cooled it to 1400 K in 9 ps and then to 100 K, and relaxed it. r²SCAN in our DFT code at 500 eV (PAW, Γ point, dipole correction) then relaxed it for up to 12 steps, towards 0.12 eV/Å. Atoms tagged 0 stayed where the potentials put them, and those tagged 2 moved as one body. The undoped stacks' and crystalline oxides' values were calculated beforehand in our DFT code, with the same PAW files. A threshold shift is the vacuum step of a blank, which is the same stack with a layer of HfO₂, less this stack's. The learned potential is poor for open 4f shells, so it melted La in place of Pr, and only the DFT relaxation tells the two apart. There Pr is trivalent, with its 4f electrons held in the core, so their levels are left out of the gap.", "check_against_measurements": "This method missed its check: for six elements, differences between mean shifts were 0.32 V off, where 0.25 was allowed and predicting no change gives 0.44. That supports a large change's direction, and not its size. The other quantities are unchecked. No measured shift was compared for Pr. No measured shift was compared for Zr.", "limits": "There is no silicon channel, gate metal or fixed charge, and the layer was put at the interface by hand. The potentials have no explicit long-range electrostatics. PET-MAD's energies favour large dipoles more than r²SCAN's do, so it probably exaggerates differences between layers. The slab's free faces can set its gap. The melt's height is fixed by an assumed volume for each oxide, which the added thickness mostly repeats.", "note": "This is one small glass. Its step scatters from glass to glass by 0.6 to 1.2 V, depending on the layer, so only the mean of many is a prediction. A state's shares are as our DFT code divides it among the atoms, and another division would give other shares.", "caution": "Some of these results are doubtful; see the notes after them.", "zero_of_the_shifts": "The blank only adds HfO₂ to HfO₂, which should shift nothing, yet its vacuum step lies 0.26 ± 0.05 V from that of the stack with no layer, for an unknown cause. So the zero of these shifts is unsure by about that much, and those from the blank were mostly more negative than the measured ones.", "threshold_shift_of_all_cells_V": {"mean": -0.411, "standard_error": 0.062, "cells": 128, "mean_from_the_stack_with_no_layer": -0.146}, "r2SCAN": {"vacuum_step_hafnia_less_silica_eV": -1.345, "slab_gap_eV": 3.732, "highest_filled_state_shares": {"O": 0.95, "Si": 0.02, "Hf": 0.0, "Pr": 0.03, "Zr": 0.0}, "lowest_empty_state_shares": {"O": 0.4, "Si": 0.0, "Hf": 0.6, "Pr": 0.0, "Zr": 0.0}, "threshold_shift_V": -0.248, "largest_force_left_eV_per_angstrom": 0.11, "dopants": {"Pr": {"effective_coordination_number": 5.53, "oxygen_bond_angstrom": 2.398, "share_of_its_oxygens_on_Si": 0.41, "share_of_its_oxygens_on_Hf": 0.56}, "Zr": {"effective_coordination_number": 5.77, "oxygen_bond_angstrom": 2.1, "share_of_its_oxygens_on_Si": 0.0, "share_of_its_oxygens_on_Hf": 0.8}}, "Si_O_Si_bridges": 43, "oxygens_on_one_Si": 10, "O_O_bonds": 0}, "structure_from_the_learned_potentials": {"cell_angstrom": [10.5, 10.5, 29.0], "elements": "O O O Si O O Si O O Si Si Si O O Si Si O Si O Si O Si Si Si O O Si O Si O O O Si Si O O Si O O Si O O Si O O O O O O O O O O Si O Si Si O O Si O O O O O O O O Si O O O O O O O Hf Hf Hf Hf Hf Hf O Hf O Hf O O O O Hf O Hf O O O Hf O O Hf O O O O O O Hf Hf O O O O Hf Hf O O O O O O O O O O Hf O O O O O Hf Hf Hf Hf O Hf O Hf O O O O O Hf O Pr O O Zr O O O O O O Pr Zr Pr Pr O O Pr Pr O O", "tags": "100100001000001110111101111100100010100001000010111100110001100001110101211222212111111212221122221122111111212121212111212221212211222212121221111111111111111111111", "positions_angstrom": [[0.806, 10.264, 12.666], [1.394, 6.51, 7.371], [8.62, 4.161, 5.113], [0.535, 6.572, 10.944], [8.257, 10.079, 8.653], [5.277, 7.773, 5.585], [3.845, 8.242, 6.153], [9.301, 0.424, 6.551], [4.924, 8.271, 10.142], [4.896, 7.31, 8.864], [1.675, 0.043, 8.739], [8.517, 4.153, 8.241], [9.757, 8.275, 7.285], [2.667, 0.768, 7.702], [8.094, 9.724, 10.254], [7.232, 2.115, 10.905], [6.334, 2.468, 12.189], [6.628, 7.547, 6.439], [4.287, 5.883, 9.364], [2.101, 0.461, 11.86], [4.041, 2.089, 9.868], [1.497, 6.642, 16.31], [4.367, 3.67, 6.156], [5.898, 8.104, 11.487], [9.518, 9.65, 11.036], [10.34, 5.143, 11.364], [8.836, 4.465, 11.138], [0.147, 7.59, 12.165], [2.022, 5.938, 5.988], [6.277, 7.185, 8.006], [7.36, 8.36, 10.698], [3.202, 4.806, 6.022], [3.911, 0.792, 6.691], [8.727, 9.536, 7.202], [6.513, 2.6, 9.506], [3.847, 7.892, 7.757], [10.099, 9.149, 12.462], [3.892, 2.138, 5.733], [4.679, 3.568, 7.745], [0.535, 7.675, 8.091], [0.061, 2.708, 6.282], [8.695, 2.841, 11.098], [7.195, 4.681, 5.784], [7.486, 8.92, 6.371], [1.434, 8.998, 8.335], [0.747, 5.16, 5.271], [1.391, 9.766, 18.24], [3.81, 9.864, 5.91], [0.024, 7.098, 9.522], [7.342, 0.513, 10.873], [5.71, 9.266, 12.562], [2.029, 2.104, 11.623], [7.202, 4.192, 7.321], [10.064, 4.243, 5.933], [8.031, 4.997, 12.42], [3.147, 5.319, 10.32], [5.148, 2.332, 8.674], [7.341, 6.294, 5.722], [0.371, 0.977, 8.538], [2.99, 2.985, 10.696], [2.118, 10.439, 10.312], [2.702, 7.331, 5.399], [9.688, 4.899, 7.384], [8.979, 2.593, 8.358], [5.714, 4.137, 5.306], [2.152, 6.425, 10.938], [2.263, 4.072, 9.687], [8.348, 4.913, 9.653], [9.943, 1.676, 7.406], [5.69, 6.63, 12.083], [5.21, 1.019, 7.687], [3.211, 0.196, 12.977], [9.994, 0.911, 23.887], [2.942, 1.963, 20.001], [1.384, 7.86, 15.315], [1.245, 3.304, 21.871], [2.997, 4.722, 22.352], [1.244, 2.059, 23.459], [8.25, 7.304, 23.462], [10.001, 5.92, 18.473], [6.497, 4.723, 22.351], [8.286, 3.342, 19.73], [6.792, 9.439, 16.198], [8.244, 8.572, 19.707], [6.68, 7.29, 19.499], [3.094, 0.499, 18.511], [8.773, 7.537, 17.73], [8.256, 8.553, 21.879], [6.467, 4.153, 20.242], [1.246, 5.832, 22.072], [9.997, 9.968, 22.365], [1.248, 8.553, 21.879], [1.212, 3.04, 19.76], [9.961, 4.58, 20.172], [10.0, 8.6, 23.841], [2.996, 8.602, 23.835], [8.246, 2.057, 23.457], [2.994, 3.354, 23.827], [4.534, 2.848, 14.103], [3.1, 5.808, 18.509], [9.995, 3.353, 23.832], [4.745, 0.583, 22.068], [10.084, 9.786, 20.142], [6.449, 1.554, 15.969], [7.282, 2.215, 18.413], [1.322, 7.044, 17.968], [4.866, 8.338, 19.731], [0.32, 3.388, 16.434], [4.748, 5.836, 22.064], [4.762, 9.723, 18.273], [6.494, 3.353, 23.823], [4.551, 4.427, 18.139], [2.994, 9.97, 22.361], [4.653, 3.221, 19.731], [3.001, 6.159, 23.88], [4.783, 1.769, 18.313], [8.248, 0.58, 22.073], [3.331, 0.592, 16.402], [10.081, 10.095, 16.356], [10.048, 7.255, 19.935], [2.996, 0.913, 23.883], [8.408, 4.635, 18.023], [1.244, 0.581, 22.074], [4.743, 3.31, 21.868], [6.495, 9.971, 22.36], [1.594, 2.579, 15.303], [6.498, 6.16, 23.879], [3.02, 9.732, 20.223], [8.252, 3.304, 21.87], [8.248, 5.833, 22.068], [10.162, 0.482, 18.28], [8.589, 8.781, 15.964], [4.744, 2.059, 23.453], [4.749, 7.306, 23.458], [9.996, 6.158, 23.884], [9.997, 4.719, 22.356], [8.24, 10.106, 18.296], [1.248, 7.305, 23.463], [9.91, 2.011, 19.766], [6.499, 8.602, 23.832], [2.972, 7.208, 20.006], [4.747, 8.558, 21.876], [6.493, 0.913, 23.881], [1.317, 8.422, 19.777], [6.327, 4.437, 15.795], [9.445, 5.944, 14.072], [4.53, 7.112, 18.058], [1.368, 1.825, 18.025], [6.373, 0.373, 17.691], [6.514, 9.712, 20.256], [0.153, 5.66, 16.217], [9.475, 2.068, 17.05], [2.969, 4.483, 20.175], [1.088, 4.408, 18.214], [2.782, 5.661, 16.378], [1.62, 10.308, 15.205], [7.675, 3.089, 16.444], [6.526, 6.301, 17.264], [5.731, 4.6, 13.145], [3.78, 4.27, 11.473], [7.966, 6.947, 15.289], [3.879, 2.982, 16.123], [5.442, 0.684, 13.639], [9.178, 3.8, 15.204], [9.3, 8.984, 13.851]]}, "structure_after_r2SCAN": {"cell_angstrom": [10.5, 10.5, 29.0], "elements": "O O O Si O O Si O O Si Si Si O O Si Si O Si O Si O Si Si Si O O Si O Si O O O Si Si O O Si O O Si O O Si O O O O O O O O O O Si O Si Si O O Si O O O O O O O O Si O O O O O O O Hf Hf Hf Hf Hf Hf O Hf O Hf O O O O Hf O Hf O O O Hf O O Hf O O O O O O Hf Hf O O O O Hf Hf O O O O O O O O O O Hf O O O O O Hf Hf Hf Hf O Hf O Hf O O O O O Hf O Pr O O Zr O O O O O O Pr Zr Pr Pr O O Pr Pr O O", "tags": "100100001000001110111101111100100010100001000010111100110001100001110101211222212111111212221122221122111111212121212111212221212211222212121221111111111111111111111", "positions_angstrom": [[0.736, 10.463, 12.559], [1.394, 6.51, 7.371], [8.62, 4.161, 5.113], [0.532, 6.635, 10.937], [8.257, 10.079, 8.653], [5.277, 7.773, 5.585], [3.845, 8.242, 6.153], [9.301, 0.424, 6.551], [4.922, 8.341, 10.081], [4.896, 7.31, 8.864], [1.675, 0.043, 8.739], [8.517, 4.153, 8.241], [9.757, 8.275, 7.285], [2.667, 0.768, 7.702], [8.121, 9.759, 10.242], [7.268, 2.155, 10.92], [6.367, 2.504, 12.19], [6.628, 7.547, 6.439], [4.313, 5.888, 9.354], [2.052, 0.604, 11.761], [3.997, 2.126, 9.832], [1.398, 7.258, 15.819], [4.367, 3.67, 6.156], [5.823, 8.311, 11.483], [9.615, 9.633, 10.852], [10.307, 5.243, 11.394], [8.827, 4.544, 11.104], [0.18, 7.702, 12.141], [2.022, 5.938, 5.988], [6.277, 7.185, 8.006], [7.353, 8.446, 10.773], [3.202, 4.806, 6.022], [3.911, 0.792, 6.691], [8.727, 9.536, 7.202], [6.505, 2.602, 9.52], [3.847, 7.892, 7.757], [10.131, 9.282, 12.331], [3.892, 2.138, 5.733], [4.679, 3.568, 7.745], [0.535, 7.675, 8.091], [0.061, 2.708, 6.282], [8.716, 2.927, 11.107], [7.195, 4.681, 5.784], [7.486, 8.92, 6.371], [1.434, 8.998, 8.335], [0.747, 5.16, 5.271], [1.322, 10.391, 17.723], [3.81, 9.864, 5.91], [-0.003, 7.104, 9.509], [7.489, 0.58, 10.883], [5.609, 9.562, 12.427], [1.869, 2.206, 11.426], [7.202, 4.192, 7.321], [10.064, 4.243, 5.933], [7.884, 5.175, 12.218], [3.09, 5.373, 10.225], [5.148, 2.332, 8.674], [7.341, 6.294, 5.722], [0.371, 0.977, 8.538], [2.911, 3.057, 10.564], [2.158, 10.438, 10.289], [2.702, 7.331, 5.399], [9.688, 4.899, 7.384], [8.979, 2.593, 8.358], [5.714, 4.137, 5.306], [2.143, 6.494, 10.875], [2.219, 4.153, 9.536], [8.352, 4.959, 9.612], [9.943, 1.676, 7.406], [5.59, 6.882, 12.156], [5.21, 1.019, 7.687], [3.112, 0.447, 12.929], [9.908, 1.591, 23.404], [2.86, 2.636, 19.574], [1.486, 8.532, 14.912], [1.158, 3.985, 21.389], [2.911, 5.402, 21.87], [1.158, 2.739, 22.976], [8.164, 7.984, 22.98], [9.904, 6.547, 18.026], [6.41, 5.403, 21.869], [8.215, 3.969, 19.281], [6.588, 10.181, 15.688], [8.148, 9.176, 19.252], [6.552, 7.928, 19.124], [3.017, 1.15, 18.108], [8.61, 8.098, 17.374], [8.17, 9.233, 21.397], [6.385, 4.82, 19.754], [1.16, 6.512, 21.589], [9.911, 10.648, 21.882], [1.162, 9.234, 21.396], [1.12, 3.679, 19.282], [9.876, 5.234, 19.707], [9.914, 9.28, 23.359], [2.91, 9.282, 23.352], [8.16, 2.737, 22.974], [2.908, 4.035, 23.345], [4.348, 3.09, 13.799], [3.0, 6.455, 18.024], [9.909, 4.033, 23.35], [4.659, 1.264, 21.586], [9.982, 10.438, 19.64], [6.359, 2.183, 15.639], [7.253, 2.761, 18.038], [1.203, 7.65, 17.49], [4.758, 8.952, 19.272], [0.217, 4.044, 15.927], [4.662, 6.516, 21.581], [4.654, 10.338, 17.858], [6.407, 4.033, 23.34], [4.471, 5.077, 17.664], [2.908, 10.65, 21.879], [4.564, 3.899, 19.281], [2.915, 6.839, 23.398], [4.726, 2.405, 17.944], [8.162, 1.26, 21.59], [3.391, 1.2, 16.02], [9.934, 10.692, 15.896], [9.98, 7.891, 19.492], [2.909, 1.594, 23.401], [8.299, 5.233, 17.572], [1.157, 1.262, 21.592], [4.657, 3.99, 21.386], [6.409, 10.651, 21.878], [1.486, 3.135, 14.893], [6.411, 6.84, 23.397], [2.901, 10.386, 19.769], [8.165, 3.984, 21.388], [8.162, 6.513, 21.586], [10.074, 1.102, 17.791], [8.371, 9.397, 15.683], [4.658, 2.74, 22.97], [4.663, 7.986, 22.976], [9.91, 6.838, 23.402], [9.911, 5.4, 21.874], [8.157, 10.614, 17.73], [1.161, 7.985, 22.981], [9.84, 2.655, 19.294], [6.412, 9.282, 23.35], [2.859, 7.86, 19.531], [4.661, 9.238, 21.394], [6.407, 1.593, 23.399], [1.22, 9.066, 19.291], [6.211, 4.958, 15.326], [8.971, 6.542, 13.746], [4.424, 7.748, 17.594], [1.319, 2.424, 17.591], [6.265, 0.986, 17.338], [6.454, 10.415, 19.743], [0.011, 6.354, 15.678], [9.424, 2.704, 16.612], [2.871, 5.157, 19.69], [0.944, 5.019, 17.718], [2.63, 6.203, 15.928], [1.577, 10.87, 14.943], [7.598, 3.667, 16.048], [6.389, 6.777, 16.911], [5.644, 4.719, 12.884], [3.69, 4.319, 11.367], [7.59, 7.6, 15.088], [3.712, 3.546, 15.766], [5.309, 0.907, 13.705], [9.048, 4.394, 14.781], [9.177, 9.157, 13.616]]}, "notes_on_the_results": {"known_limit": "Where our DFT code holds a lanthanide's 4f shell in the core, it uses pslibrary's PAW files with an added f projector. That projector was set by agreement with VASP, so a repeat in VASP isn't wholly independent. "}, "run_times": ["melt and quench of 2 cells with the learned potential PET-MAD, 64 runs (165 atoms): 2,134 to 5,197 s each on 4 vCPUs (AMD EPYC, Intel Xeon).", "r²SCAN relaxation in our DFT code, 128 runs (165 atoms): 143 to 984 s each on 16 vCPUs (AMD EPYC, Intel Xeon).", "HSE06 single point in our DFT code, 4 runs (165 atoms): 661 to 1,002 s each on 16 vCPUs (AMD EPYC, Intel Xeon)."]}